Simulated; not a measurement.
{"step": "NiCp2* + H* → Ni(Cp)* + CpH*", "covered_by": "H*, 4 in the cell, or 2.6 a nm²", "abbreviations": {"CpH": "cyclopentadiene, C5H6", "Cp": "cyclopentadienyl, C5H5"}, "face": "NiSi(111)", "about": "Part of a network of reactions for the thermal atomic layer deposition of NiSi on itself. The slab was cut from the crystal at rev-vdW-DF2's lattice (a = 5.156, b = 3.364, c = 5.600 Å), and is 8.2 Å thick, with its lowest 57% of atoms held and Ni and Si outermost. In rev-vdW-DF2 it had the lowest surface energy, by only 1 to 3%, of 39 endings of 9 low-index faces that aren't polar, each in its smallest cell, at chemical potentials midway between those of the film's equilibria with its two neighbouring solids. In rev-vdW-DF2's tests of this slab with Cl, CO and an adatom, a finer k-mesh than the energies' moved an energy of adsorption by up to 0.01 eV (0.8%), a wider cell (where the site was the same) by 0.009 eV (0.7%), and more held layers by 0.03 eV (2.3%), where the percentages are of those energies' mean size.", "method": "Plane-wave PAW DFT in our DFT code. rev-vdW-DF2 made the structures and vibrations, from starts that learned potentials proposed, and r²SCAN+rVV10, optB88-vdW and RPBE are single points on those structures. optB88-vdW is close kin to rev-vdW-DF2, so their agreement shows little. RPBE has no dispersion, so it binds large fragments too weakly, to the slab and to each other. A star marks what is adsorbed. Energies are electronic, with no zero-point energy unless they say so. PET-MAD ran with D3 dispersion. The slab is Ni56Si64, with its lowest 68 atoms held, in a cell of 1.54 nm² by 27.5 Å, with a dipole correction. Its k-mesh is 2×2 shifted for structures and 3×3 shifted for energies, which are extrapolated from a Gaussian smearing of 0.2 eV. Each energy had a search for lower electronic states. rev-vdW-DF2's also tested for a magnet, and the other methods have spin only where it found one. In a bond or a structure the slab's atoms are marked (s) and the layer's (l), and z is from the slab's highest atom under the layer alone. Atoms count as bonded within 1.22 times the sum of their covalent radii plus 0.1 Å, and hollows of different stacking aren't told apart. Wavenumbers are with the slab held still, so by the reduced mass the stretch of a bond to one of its atoms is too low, by up to about half where that atom is much the lighter. The layer is held still too, so the stretch of a heavy atom's bond to one of its light atoms can be several times too low. The layer's copies are spectators, and whatever the equation names is added to them. Every structure has that same count, which stay whole on the slab but are arranged anew, and its energy is taken against the layer alone, as its own search arranged it, which needn't be the lowest way. What is added can squeeze the spectators into the rest of a small cell, which can cost more than on a wide face at this coverage. Only a metal atom that is added, bare or in a complex, may bond to spectators, and not if one of its ligands is their like. Any other bond to one counts as another species, and so as another step. Whether such a layer would form, or last at a process's temperature, isn't tested here. Each reactant and product is at its lowest found, in a cell of its own with the whole layer. But NiCp2* was sought by landing the free molecule, so a lower form may lie behind a barrier. A path may pass through such a form, and the values still count from the given one.", "the_layer_alone_in_rev-vdW-DF2": {"copies_by_their_bonds": {"H to 1 Si": 4}}, "search": "The learned potential PET-MAD began 64 scans, tried tops in 96 further arrangements of the spectators, and refined the lowest. DFT tried 1 of its lowest paths, and a lower one may exist. Moves between sites, of the spectators too, are taken to be faster than the step.", "known_errors": ["Against 15 barriers of small molecules on Ru, Rh, Ir and NiAl, derived from measurements (three are those of functionals that match molecular beams, one of them RPBE), the mean absolute error was 0.41 eV (46% of the mean size) in rev-vdW-DF2, 0.50 (55%) in r²SCAN+rVV10, 0.35 (39%) in optB88-vdW and 0.16 (18%) in RPBE. On average rev-vdW-DF2 put the 7 from the gas 0.56 eV (77%) too low, the 5 splittings on the surface 0.29 eV (31%) too low and the 3 recombinations 0.28 eV (22%) too high. In rev-vdW-DF2, 29 differences between them of over 0.2 eV (0.87 on average) were 58% off, and 86% had the right sign. So rev-vdW-DF2 missed our pass mark (0.2 eV and 25%, with differences under 50% off and 85% right in sign). RPBE met it. Trends between faces are barely tested. No measured case had a halogen, a precursor or a large ligand, or was on Mo or a silicide.", "In all 26 whole reactions that were checked against tabulated enthalpies (of metal halides, carbonyls and RuO₄), all four methods put the way from the gaseous precursor to the film too far uphill, by a mean 1.6 to 1.9 eV a molecule (47% to 57% of the mean size). Their spread doesn't show this error, and how it's shared among the steps is unknown.", "That check is of clean faces. Among spectators only two values were checked, water's binding among O on Ru and CO's barrier to burning among O on Rh (with 0.44 of a layer, against the measured 0.5), and the mean absolute error was 0.18 eV (20% of the mean size) in rev-vdW-DF2, 0.33 (37%) in r²SCAN+rVV10, 0.18 (21%) in optB88-vdW and 0.27 (30%) in RPBE. These are too few for a pass.", "A lower arrangement may exist. A fragment that is no step's reactant has seldom had such a start.", "Of 161 random states and tops on covered faces, a search twice as long from another seed found one lower by over 0.1 eV for 29 (18%), by 1.12 eV at most, and only a higher one for 25. It found one for 1 of the 2 that had none.", "In 14 random cases with no spin in the narrower cells, VASP's r²SCAN+rVV10 gave the saddles' heights over their two ends within 0.008 eV of this program's on average (1.0% of their mean size), and 0.04 eV at worst."], "outcome": "On the lowest proposed path DFT couldn't converge this step's saddle, so the barrier is only an estimate, which may be too high or too low. The top is no stationary point: DFT relaxed it with its reacting coordinates held where PET-MAD's path was highest, and with springs on any other bond within the adsorbate that was about to part. ", "top_above_the_reactants_eV": {"clean": {"r²SCAN+rVV10": 1.75, "optB88-vdW": 1.86, "RPBE": 1.94}}, "in_rev-vdW-DF2": {"apart": {"NiCp2*": "C to 1 Si (×2)", "H*": "H to 1 Si"}, "at_the_top": {"bonds_to_the_slab_Å": {"C16–Si(s)": [2.0], "C18–Si(s)": [1.96], "H22–Ni(s)": [1.6]}, "own_bonds_Å": {"Ni1–C2": 2.15, "Ni1–C4": 2.14, "C2–C4": 1.42, "Ni1–C6": 2.1, "C4–C6": 1.44, "Ni1–C8": 2.1, "C6–C8": 1.42, "Ni1–C10": 2.09, "C2–C10": 1.44, "C8–C10": 1.43, "Ni1–C12": 1.88, "Ni1–C14": 2.2, "C12–C14": 1.46, "C14–C16": 1.52, "C16–C18": 1.56, "Ni1–C20": 1.98, "C12–C20": 1.43, "C18–C20": 1.51}, "bader_charge_e": -1.0, "bader_charges_e": {"Ni1": 0.57, "C2": -0.09, "C4": -0.11, "C6": -0.12, "C8": -0.11, "C10": -0.11, "C12": -0.12, "C14": -0.13, "C16": -0.51, "C18": -0.56, "C20": -0.11}, "work_function_eV": {"the_layer_alone": 4.91, "with_it": 4.34}, "wavenumbers_cm-1": "670i 32 41 42 81 90 122 143 191 256 278 309 327 409 444 480 557 571 581 616 716 731 746 763 775 801 813 817 820 859 865 868 871 893 923 981 995 1001 1012 1030 1035 1037 1048 1080 1107 1150 1205 1239 1243 1269 1322 1327 1336 1372 1396 1421 2936 2987 3061 3068 3081 3129 3131 3142 3147 3156", "to_the_nearest_spectators_Å": ["H17–H(l) 2.01", "H22–H(l) 2.79", "H21–H(l) 4.70"]}}, "notes": ["Some of the clean face's values are from a cell of another width."], "doubts": ["Some of these results are doubtful; see the notes after them."], "notes_on_the_results": {"doubts": ["The clean face's top moves an atom of the slab by 1.01 Å, so it doesn't simply lie on the face as that was cut.", "On the clean face, past the top the new bond has formed, but the products are still joined. DFT didn't follow the rest of the way, so the barrier may be too low."]}, "run_times": ["a search for a fragment's layers with the learned potential PET-MAD (157 atoms): 5,716 s on 16 vCPUs (Intel Xeon).", "anneals by molecular dynamics, and relaxations with a learned potential, and not DFT (124 atoms): 100 s on one shared H100.", "relaxations with a learned potential, and not DFT (124 atoms): 1 s on one shared H100.", "rev-vdW-DF2 relaxation of a slab in our DFT code, 4 runs (124 atoms): 77 to 171 s each on 16 vCPUs (AMD EPYC, Intel Xeon).", "rev-vdW-DF2 single point on a slab in our DFT code, with a search for lower electronic states, 4 runs (124 to 146 atoms): 57 to 1,212 s each on 16 vCPUs (AMD EPYC, Intel Xeon).", "a search for a fragment's poses with the learned potential PET-MAD (141 atoms): 1,757 s on 16 vCPUs (AMD EPYC).", "a search for a step's saddles with the learned potential PET-MAD, 2 runs (142 to 146 atoms): 6,700 to 8,361 s each on 16 vCPUs (AMD EPYC).", "a search for a fragment's poses among spectators with the learned potential PET-MAD (145 atoms): 348 s on 16 vCPUs (Intel Xeon).", "rev-vdW-DF2 search for a saddle and its ends in our DFT code, with the learned potential PET-MAD choosing the steps (146 atoms): 11,682 s on 16 vCPUs (Intel Xeon).", "r²SCAN+rVV10 single point on a slab in our DFT code, with a search for lower electronic states, 2 runs (124 to 146 atoms): 273 to 301 s each on 16 vCPUs (AMD EPYC, Intel Xeon).", "optB88-vdW single point on a slab in our DFT code, with a search for lower electronic states, 2 runs (124 to 146 atoms): 85 to 111 s each on 16 vCPUs (AMD EPYC).", "RPBE single point on a slab in our DFT code, with a search for lower electronic states, 2 runs (124 to 146 atoms): 83 to 105 s each on 16 vCPUs (AMD EPYC, Intel Xeon).", "rev-vdW-DF2 force constants of an adsorbate by finite differences in our DFT code, 4 runs (146 atoms): 1,259 to 2,157 s each on 16 vCPUs (AMD EPYC, Intel Xeon)."]}